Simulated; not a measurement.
{"formula": "V(CO3)2", "space_group": "C2/c", "property": "refractive index and optical absorption", "method": {"name": "r²SCAN+U by independent particles, moved to HSE06's gap, without excitons, local fields, phonons or spin–orbit coupling", "program": "dft", "known_error": "We have no test on magnets, and in our tests on 54 other crystals with direct gaps over 1.2 eV, it missed the refractive index measured below the gap by 3% on average."}, "notes": ["HSE06 can hold up moments and open a false gap in a compound that is really a metal, as many with one d electron or a mixed valence are.", "The onsets share the error of HSE06's gap. In our tests on seven magnetic oxides of Ti or V, HSE06's gap was 0.9 to 2.2 eV wider than the measured one.", "Coordinates of k are in the reciprocal axes of the conventional cell.", "The remaining notes are on the crystal's structure and ground state.", "r²SCAN+U can choose the wrong magnetic order, or give one to a crystal that really has none.", "A U can give moments to a compound with one d electron that really has none, as it does the metal SrVO₃, and VO₂, whose ions really pair."], "caution": "Some of these results are doubtful; see the notes after them.", "values": {"refractive_index_at_long_wavelengths": 1.89, "electronic_permittivity": 3.58, "refractive_index_at_589_nm": 1.99, "refractive_index_at_589_nm_by_polarisation": {"at 26° from a": 1.77, "along b": 1.94, "at 43° from c": 2.23}, "birefringence_at_long_wavelengths": 0.378, "birefringence_at_589_nm": 0.456, "abbe_number": null, "onset_of_direct_absorption_at_1_per_μm_eV": 2.74, "onset_above_band_gap_eV": 0.32, "onset_of_direct_absorption_at_10_per_μm_eV": 3.98, "direct_absorption_at_589_nm_per_μm": 0, "efficiency_of_an_ideal_solar_cell_0.5_μm_thick_by_direct_absorption_percent": 6.9}, "structure": {"cell": {"a": 8.072, "b": 8.996, "c": 6.406, "beta": 106.87}, "sites": [["V", "4e", 0, 0.1736, 0.25], ["C", "8f", 0.2072, 0.1019, 0.7], ["O", "8f", 0.0865, 0.1709, 0.5496], ["O", "8f", 0.1521, 0.3343, 0.2096], ["O", "8f", 0.1811, 0.0288, 0.2562]], "relaxed_in": "r²SCAN+U (U = 1 eV on V)", "starting_structure": "a calculated one from the Alexandria database"}, "ground_state": {"method": "r²SCAN+U", "program": "dft", "energy_above_hull_meV_per_atom": 77, "magnetic_order": "ferromagnetic", "kind_of_order_is_decided_in_this_method": false}, "notes_on_the_results": {"notes": ["Every transition is moved up by 1.59 eV, which makes the least direct gap 2.74 eV, as in HSE06. The band gap in HSE06 is 2.42 eV, and without phonons nothing is absorbed between the two.", "The transition across r²SCAN+U's least direct gap, at a point near k = (0.11, 0, 0.19), is weak: its Kane energy 2|p|²/m is 0.04 eV, as a mean over polarisations. That is summed over the 2 transitions within about 0.03 eV of the lowest. No transition at that point up to 3.0 eV higher has a mean Kane energy of 1 eV.", "The polarisations' onsets lie close together: their spread, from where one reaches 1 per μm to where all do, is 0.02 eV.", "Up to 10 eV, the mean ε₂, smoothed by 0.1 eV, has peaks of 0.94 at 3.1 eV, 3.9 at 5.0 eV, 3.5 at 5.9 eV and 2.4 at 7.8 eV.", "The mean index rises by 0.1179 from 656 to 486 nm, for an Abbe number of 8.4, which doesn't count, since the crystal absorbs at or near those wavelengths.", "Sunlight (AM1.5G) offers 7.3 mA/cm² above the band gap of 2.42 eV, of which a film 500 nm thick on a mirror, with no reflection at its front, absorbs 3.5 by direct transitions. With only the radiative loss of a perfect absorber with that gap, a film's efficiency would be 6.9%. With so indirect a gap a real film also absorbs with a phonon's help, as silicon does, and could be far more efficient. That is as uncertain as the absorption near the edge.", "The shift exceeds the gap that it corrects, so the strength of the absorption near the edge is uncertain. Where that absorption is strong, the index is uncertain too, even at long wavelengths. In a magnet one shift for all transitions is crude, and those within an ion's own shell, which colour many such crystals, are missing.", "The remaining notes are on the crystal's structure and ground state.", "Another structure of this formula, one from the Materials Project in space group P2_1/c, lies 23 meV per atom below the crystal.", "The magnetic order is undecided, since the lowest states are too close to rank with confidence.", "The gap depends on the order: in r²SCAN+U and on the same k-points, another state, with opposed spins and no net moment, has a gap that is 0.23 eV wider."]}, "run_times": {"this_property": ["HSE06 single point with band energies (18 atoms, 45 k-points, bands at 6 k-points, spin-polarised): 50 s on 16 vCPUs (AMD EPYC).", "r²SCAN+U single point with independent-particle optics (18 atoms, 6×6×6 k-mesh, 119 bands, k·p interpolation between the k-points, spin-polarised): 48 s on 16 vCPUs (AMD EPYC).", "r²SCAN+U single point with independent-particle optics (18 atoms, 6×6×6 k-mesh, 1 k-point for the optics, 33 empty bands, spin-polarised): 40 s on 16 vCPUs (AMD EPYC).", "Together these used 37 vCPU-minutes."]}}